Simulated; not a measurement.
{"formula": "Na3VF6", "space_group": "P2_1/c", "property": "relaxed structure and formation energy", "method": {"name": "r²SCAN+U (U = 1 eV on V)", "program": "dft", "known_error": "On oxides and halides with a U in our tests, it missed measured formation enthalpies by 0.03 eV per atom and volumes by 1% on average. Its competing phases and elements may have used any of our builds. Put on one zero, their energies agreed within 0.13 meV per atom in nine of ten, but about one magnetic run in fifty ended in another state."}, "notes": ["A learned potential took the relaxation's first steps, and DFT finished it. No distortion of lower symmetry was looked for, except any that an order of spins or orbitals brings, so the crystal may be unstable against one.", "The hull is built from a list of measured and predicted phases of these elements, in the same method. Most of those were relaxed by a learned potential and then loosely by DFT, which in a few left the potential's cell as it was.", "The energies of the metals with a U, and of O₂, F₂ and Cl₂, each have a shift that is fitted to measured formation enthalpies.", "In our tests on fluorides of Cr and Co, the method favoured the metal's higher valence by about 0.2 eV per metal atom, which bears on the energy above the hull.", "A label such as Na1 counts that element's sites, in the structure's order.", "The formation energy is relative to bcc Na, V's fitted energy and F₂'s fitted energy.", "In our tests on five chlorides and bromides, the gap in r²SCAN with a U was up to 1.5 eV too narrow. We have tested no fluoride, whose gap may be several eV too narrow.", "r²SCAN+U can choose the wrong magnetic order, or give one to a crystal that really has none."], "caution": "Some of these results are doubtful; see the notes after them.", "values": {"formation_energy_eV_per_atom": -3.127, "energy_above_hull_meV_per_atom": 0, "band_gap_eV": 1.9, "gap_is_direct": true, "least_direct_gap_eV": 1.9, "density_g_per_cm3": 3.15, "volume_Å3_per_atom": 12.33, "magnetic_order": "ferromagnetic", "kind_of_order_is_decided_in_this_method": false, "net_moment_μB_per_formula_unit": 2.0, "dimensions_of_bonding": 3, "is_polar": false, "nearest_neighbours_Å": {"V–F": 1.94, "Na–F": 2.21}, "neighbours": {"Na1": "6 F (2 at 2.21, 2 at 2.27 and 2 at 2.28 Å) [NaF₆ octahedron, angles 84 to 96°]", "Na2": "8 F at 2.28 to 2.96 Å [1 more F at 3.36 Å]", "V": "6 F (2 at 1.94 and 4 at 1.95 Å) [VF₆ octahedron]", "F1": "1 V at 1.94 Å and 4 Na (2 at 2.21 to 2.30 and 2 at 2.59 to 2.75 Å)", "F2": "1 V at 1.95 Å and 4 Na (3 at 2.27 to 2.50 and 1 at 2.96 Å)", "F3": "1 V at 1.95 Å and 3 Na (2 at 2.28 and 1 at 2.32 Å)"}, "shortest_distances_of_other_pairs_Å": {"Na–Na": 3.16, "Na–V": 3.22}, "lowest_mixture_of_other_formulas": [{"formula": "Na2VF5", "space_group": "P2_1/c", "share_of_atoms": 0.8, "formation_energy_eV_per_atom": -3.146, "structure_is_from": "the Materials Project"}, {"formula": "NaF", "space_group": "Fm-3m", "share_of_atoms": 0.2, "formation_energy_eV_per_atom": -2.962, "structure_is_from": "the Materials Project"}], "energy_above_that_mixture_meV_per_atom": -18}, "measured": ["Measured at an unlisted temperature: a = 5.513 Å, b = 5.721 Å, c = 9.648 Å and β = 124.38° (Alter and Hoppe, Zeitschrift für anorganische und allgemeine Chemie 412, 110, 1975; COD 1534155). The relaxed volume is 1.8% smaller. Only the cell is compared, since that entry's coordinates are uncertain.", "Measured: density 3.09 g/cm³ (cryolite, powder).", "Measured: volume 12.56 Å³/atom (diffraction)."], "structure": {"cell": {"a": 5.454, "b": 5.729, "c": 9.534, "beta": 124.1}, "sites": [["Na", "2a", 0, 0, 0], ["Na", "4e", 0.2225, 0.0635, 0.7443], ["V", "2d", 0.5, 0, 0.5], ["F", "4e", 0.1553, 0.18, 0.4443], ["F", "4e", 0.2563, 0.7199, 0.4257], ["F", "4e", 0.3956, 0.0584, 0.2711]], "relaxed_in": "r²SCAN+U (U = 1 eV on V)", "before_relaxation": {"source": "a calculated one from the Materials Project", "space_group": "P2_1/c", "cell": {"a": 5.6, "b": 5.829, "c": 9.805, "beta": 124.17}, "sites": [["Na", "2a", 0, 0, 0], ["Na", "4e", 0.2253, 0.054, 0.7406], ["V", "2d", 0.5, 0, 0.5], ["F", "4e", 0.1584, 0.1783, 0.449], ["F", "4e", 0.2588, 0.7201, 0.4256], ["F", "4e", 0.3914, 0.0629, 0.2727]]}}, "notes_on_the_results": {"notes": ["The lowest orders that were compared lie within 1 meV per magnetic atom of each other, so in this method the crystal would order only below about 10 K, if at all, unless other pairs of spins couple more strongly.", "Through its 6 F, Na1 shares faces with 2 Na, edges with 4 Na, and corners with 2 Na (Na–F–Na 113°) and 6 V. Through its 8 F, Na2 shares faces with 1 Na and 1 V, edges with 6 Na and 2 V, and corners with 7 Na and 1 V. Through its 6 F, V shares faces with 2 Na, edges with 4 Na, and corners with 8 Na.", "Learned potentials relaxed some other structures of this formula and put them higher, and DFT didn't calculate them. The nearest is in space group Fm-3m, and is estimated to lie about 110 meV per atom higher.", "The relaxed crystal is itself among the listed phases, one from the Materials Project, and the Materials Project or the COD lists a sample in its space group.", "The magnetic order is undecided, since the lowest states are too close to rank with confidence.", "Occupations of the d shells' natural orbitals, out of 1 for each spin, with U = 1 eV on V: V, majority 0.99 × 2, 0.20 × 2, 0.11 and minority 0.18 × 2, 0.09, 0.08, 0.07.", "The electrons with a U may settle in several states, and this is the lowest that a search found in this cell.", "The band gap is direct, at the zone-boundary point k = (0.5, 0.5, −0.5). Both edges of the gap belong to the majority spin. The conduction bands are as low at the zone-boundary point k = (0.5, 0.5, 0), to within 0.01 eV. Here k is in the reciprocal axes of the conventional cell."]}, "run_times": {"relaxation_and_ground_state": ["The learned potential PET-OMat, first guess at the structure, which DFT may not use (20 atoms): 10 s on 4 vCPUs (AMD EPYC).", "r²SCAN+U single point, 9 runs (20 atoms): from 13 s (24 k-points, spin-polarised, light settings) to 24 s (36 k-points, spin-polarised) on 4 vCPUs (AMD EPYC), summing to 2.5 min.", "r²SCAN+U single point, 11 runs (spin-polarised): from 9 s (20 atoms, 36 k-points, light settings) to 53 s (40 atoms, 80 k-points) on 16 vCPUs (AMD EPYC), summing to 3.8 min.", "r²SCAN+U search for the lowest filling of the orbitals, 2 runs (20 atoms, 12 k-points, spin-polarised, light settings): 16 s to 3.0 min each on 4 vCPUs (AMD EPYC).", "r²SCAN+U relaxation (20 atoms, 36 k-points, spin-polarised, 6 steps): 17 s on 16 vCPUs (AMD EPYC).", "r²SCAN+U single point with band energies, 2 runs (20 atoms, 160 k-points, spin-polarised): 21 s (bands at 36 k-points) and 29 s (bands at 98 k-points) on 16 vCPUs (AMD EPYC).", "Together these used 1.7 vCPU-hours."]}}